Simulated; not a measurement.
{"property": "capture of carriers at a defect's level", "host": "monoclinic HfO₂", "formula": "HfO2", "space_group": "P2_1/c", "defect": "Lu on a site of Hf next to N on a site of O", "symbol": "Lu_Hf–N_O", "level": "(-1/-2)", "lies_on": "site 2 of O's 2 kinds (3 Hf at a mean 2.08 Å in the crystal)", "method": "Every value is calculated by DFT, and not measured, in our plane-wave PAW DFT code. Each is under its method's name: the screened hybrid HSE06; DD-r²SCAN, which is r²SCAN with a share of 1/ε∞ = 0.22 of unscreened exact exchange; the middle-range hybrid HISS; or plain r²SCAN, whose gap is too narrow. The cell has 144 sites, on r²SCAN's lattice, with one mean-value k-point and smooth cutoffs centred on 510 eV (HSE06 and HISS) and 540 eV (DD-r²SCAN and r²SCAN). Each charge's start came from a search of many sites, shapes and spins in r²SCAN and HSE06, on an earlier build. HSE06 relaxed those starts. To find two states that a downhill path joins, one charge's structure is then given the other charge and relaxed. Each method relaxed both states at those spins, and followed each along the line through the minima, with closed shells kept unpolarised. Lower electronic states were searched for at both minima's structures, and not at the other points. The points take a looser SCF tolerance than the default, which moved a test's energy by under 0.2 meV. Where the carrier leaves its orbital on the defect, the difference of the two curves is extended as a straight line. Levels have Kumagai and Oba's correction (Phys. Rev. B 89, 195205), and count from that method's own band edges. The ions beyond the cell are added, as a second vibration that a point charge displaces, to the relaxation energies, Huang–Rhys factors, light, barriers and cross-sections. Cross-sections follow Alkauskas, Yan and Van de Walle (Phys. Rev. B 90, 075202), on each method's anharmonic curves. All take HSE06's electron–phonon coupling with the bands within 26 meV of the edge, uncorrected for the cell's charge, and a point charge's Sommerfeld factor at HSE06's harmonic mean mass. That analysis is by our own code. There is no spin–orbit coupling, dispersion term, vibrational entropy or narrowing of the gap by vibrations.", "lab_check": {"result": "This kind missed most of the marks that were set before it was compared with measurements. Only its levels passed. The figures are HSE06's, mostly for Si, Ge and GaN, and no gate oxide or silicon nitride was checked.", "levels": "Passed in HSE06 and DD-r²SCAN, and missed in the other two. 55 of 57 were found, and missed by 0.13 eV on average (10% of the gap), and by up to 0.67. DD-r²SCAN's missed by 0.13, HISS's by 0.18 and r²SCAN's by 0.28. Differences within a host missed by 0.14 eV, which is 90% of their mean size, though those over 0.2 eV had the right sign in 93% of pairs. The only three in oxides (Ga₂O₃ and ZnO) were all about 0.4 eV too shallow (34 to 71% of their depth). HSE06's gaps of GaN and AlN are 8% too narrow, and the other hybrids' 5 to 16% too wide. Oxides' gaps may be further off.", "relaxation_energies": "Missed. 20 were too large by 0.17 eV on average (53% of the measured mean), as an offset and not a factor, and the other hybrids' were larger still. In GaN about 0.07 eV of that comes from how the measured ones are defined. Changes within a host were good to 28%, and those over 0.1 eV had the right sign in 96% of pairs. Ten phonon energies were 37% too low, largely as they leave out the ions beyond the cell.", "light": "Missed. All 16 energies were too low, by 0.45 eV on average (17%; DD-r²SCAN's missed by 12% and HISS's by 11%) and by up to 1.3 in ZnO, though changes over 0.2 eV within a host all had the right sign. Ten widths in GaN were within 11% on average, but their order was unreliable.", "cross_sections": "Missed badly. 30 of 44 got a value. The 16 that release under three times their relaxation energy were off by a median factor of 10, and by up to 10⁵. The other 14 were off by a median factor of about 6,000, and by up to 10¹⁰ or more, nearly all too low, as were all 7 at attractive centres.", "barriers": "Missed. The cross-sections' own had a value for only 11, which missed by 0.02 eV on average, or as much as their size. Of the 16 classical barriers on the curves, 8 were under 0.1 eV, and the rest were 0.12 to 2.3 eV. So a high barrier or a small cross-section here doesn't show that the real capture is slow."}, "known_error": "A random sample, of 69 levels of 25 defects, was repeated in HSE06 in a cell about twice as large, at one k-point. In gaps over 2 eV the levels moved by 0.3% of the gap on average, the relaxation energies by 1.5% of their mean and the barriers by 5% of theirs. In narrower gaps those were 1.3%, 7% and 27%, the last mostly in a few cases. Cross-sections typically moved under twofold, but at worst by over 10⁵ (in Ge). By the later, fuller set of those repeats, about one in nine distances between the minima, and one in seven Huang–Rhys factors, moved by 10% or more. Searching 26 crossings in all coordinates changed their barriers by about 20% of their mean, and lowered 5 by over 0.1 eV. In a small cell, VASP's HSE06 repeated 172 sums of the two relaxation energies to 0.3% of their mean in the wider gaps, and to 0.5% in the narrower. In one more it ended in another electronic state, and was 55% higher. A barrier that rests on an extended curve is rough. Searching 61 defects again, with three times the random moves, found a lower state at 7 of their 183 stable charges (4%).", "definitions": "Q is the mass-weighted distance along the straight line from the higher charge's minimum (x = 0) to the lower's (x = 1). A charge's relaxation energy is its energy at the other's structure above its own minimum. Its phonon energy is from the cell's curvature along Q about that minimum, and its Huang–Rhys factor counts the phonons in its relaxation. A barrier on the curves is the least classical energy at which the two states meet, with the carrier at its band's edge. Tunnelling or a crossing off the line can make a real activation energy far lower, and a repulsive centre's field adds to it. Marcus's is (released − λ)²/4λ, for the mean relaxation energy λ, where the two are within twofold. A capture is inverted if it releases more than the final charge's relaxation energy. Light's energies are vertical ones, between the level and that band's edge. They're given where they lie in the gap and both charges keep the carrier on the defect, and don't show that it glows. A width is at half height, for a Gaussian. It takes one vibration along the line for all those in the cell, and so is narrower than they would give wherever soft and stiff ones both take part. A cross-section is for direct capture by many phonons alone, into one final structure, and is the coefficient over √(3kT/m), with the density-of-states mass. It leaves out capture through excited or hydrogen-like states, other vibrations, Auger capture and light, so a real one can be far larger. The carrier is taken to be in its band, though many oxides trap holes by themselves. A host's atom between the sites, with an empty site beside it, has sometimes just swung aside by about 1 Å, with its bonds whole. A small v is a vacancy.", "notes_with_values_in_HSE06_unless_they_name_another_method": ["In this host HSE06 traps a hole with no defect, about 0.11 eV from its band's edge. So a defect binds one only by as much as its level is deeper than that.", "Some of these results are doubtful; see the notes after them."], "band_gap_eV": {"HSE06": 5.72, "DD-r²SCAN": 6.58, "HISS": 6.58, "r²SCAN": 4.59}, "level_above_valence_band_eV": {"HSE06": 2.56, "DD-r²SCAN": 3.1, "HISS": 3.29, "r²SCAN": 1.8}, "distance_between_the_minima_u½Å": {"HSE06": 2.91, "DD-r²SCAN": 2.96, "HISS": 2.98, "r²SCAN": 2.81}, "longest_move_of_an_atom_Å": {"HSE06": 0.15, "DD-r²SCAN": 0.16, "HISS": 0.16, "r²SCAN": 0.15}, "part_of_each_relaxation_energy_from_ions_beyond_the_cell_eV": 0.28, "states": [{"charge": -1, "net_spin_μB": 1, "structure_in_HSE06": "One Lu lies on a 7-fold site of Hf, with 6 O at 2.13 to 2.33 Å and 1 N at 2.29 Å. One N lies on a 3-fold site of O, with 2 Hf at 2.07 to 2.08 Å, 1 Lu at 2.29 Å and 1 O at 2.68 Å. Those two atoms are 2.29 Å apart.", "relaxation_energy_eV": {"HSE06": 1.16, "DD-r²SCAN": 1.21, "HISS": 1.26, "r²SCAN": 1.03}, "phonon_energy_meV": {"HSE06": 29, "DD-r²SCAN": 29, "HISS": 30, "r²SCAN": 28}, "Huang_Rhys_factor": {"HSE06": 33.0, "DD-r²SCAN": 35.0, "HISS": 36.0, "r²SCAN": 30.0}}, {"charge": -2, "net_spin_μB": 0, "structure_in_HSE06": "One Lu lies on a 7-fold site of Hf, with 6 O at 2.15 to 2.36 Å and 1 N at 2.21 Å. One N lies on a 3-fold site of O, with 2 Hf at 1.95 to 1.97 Å and 1 Lu at 2.21 Å. Those two atoms are 2.21 Å apart.", "relaxation_energy_eV": {"HSE06": 1.16, "DD-r²SCAN": 1.21, "HISS": 1.25, "r²SCAN": 1.08}, "phonon_energy_meV": {"HSE06": 30, "DD-r²SCAN": 31, "HISS": 31, "r²SCAN": 30}, "Huang_Rhys_factor": {"HSE06": 33.0, "DD-r²SCAN": 34.0, "HISS": 35.0, "r²SCAN": 30.0}}], "electron_capture": {"reaction": "Lu_Hf–N_O(-1) + e⁻ → Lu_Hf–N_O(-2)", "centre": "repulsive", "energy_released_eV": {"HSE06": 3.16, "DD-r²SCAN": 3.48, "HISS": 3.28, "r²SCAN": 2.78}, "Marcus's_barrier_eV": {"HSE06": 0.86, "DD-r²SCAN": 1.07, "HISS": 0.82, "r²SCAN": 0.7}, "emitted_light_eV": {"HSE06": 1.99, "DD-r²SCAN": 2.27, "HISS": 2.03, "r²SCAN": 1.7}, "its_width_at_0_K_eV": {"HSE06": 0.52, "DD-r²SCAN": 0.53, "HISS": 0.53, "r²SCAN": 0.51}, "absorbed_light_that_frees_the_carrier_eV": {"HSE06": 4.31, "DD-r²SCAN": 4.68, "HISS": 4.54, "r²SCAN": 3.82}, "doubts_on_the_cross_section": "The coupling along the line is very weak, as it is where symmetry forbids it, so other vibrations, or a band just past the edge, may carry the capture.", "direct_multiphonon_cross_section_at_300_K_cm²": {"HSE06": "under 1e-24", "DD-r²SCAN": "under 1e-24", "HISS": "under 1e-24", "r²SCAN": "under 1e-24"}, "in_HSE06": {"coupling_eV_per_u½Å": 0.0029, "coupling_taken_at": "Lu_Hf–N_O(-2)", "Sommerfeld_factor_at_300_K": 0.009}}, "hole_capture": {"reaction": "Lu_Hf–N_O(-2) + h⁺ → Lu_Hf–N_O(-1)", "centre": "attractive", "energy_released_eV": {"HSE06": 2.56, "DD-r²SCAN": 3.1, "HISS": 3.29, "r²SCAN": 1.8}, "barrier_rests_on_an_extended_curve_in": "HSE06, HISS and r²SCAN", "Marcus's_barrier_eV": {"HSE06": 0.43, "DD-r²SCAN": 0.75, "HISS": 0.83, "r²SCAN": 0.13}, "emitted_light_eV": {"HSE06": 1.41, "DD-r²SCAN": 1.9, "HISS": 2.03, "r²SCAN": 0.77}, "its_width_at_0_K_eV": {"HSE06": 0.52, "DD-r²SCAN": 0.53, "HISS": 0.54, "r²SCAN": 0.49}, "absorbed_light_that_frees_the_carrier_eV": {"HSE06": 3.73, "DD-r²SCAN": 4.31, "HISS": 4.54, "r²SCAN": 2.88}, "doubts_on_the_cross_section": "An attractive centre often captures much faster through its hydrogen-like states.", "direct_multiphonon_cross_section_at_300_K_cm²": {"HSE06": 8.9e-18, "DD-r²SCAN": 7.5e-21, "HISS": 2e-21, "r²SCAN": 1e-14}, "its_range_among_the_hybrids_in_decades": 3.6, "in_HSE06": {"coupling_eV_per_u½Å": 0.022, "coupling_taken_at": "Lu_Hf–N_O(-1)", "Sommerfeld_factor_at_300_K": 30.0, "coefficient_at_300_K_cm³_per_s": 5.9e-11, "cross_section_cm²": {"150 K": 2e-18, "450 K": 4.4e-17}, "its_activation_energy_near_300_K_eV": 0.09}}, "agreement_between_methods": {"the_level_lies": {"in the gap's lower half": "HSE06, DD-r²SCAN and r²SCAN", "in the gap's upper half": "HISS"}, "the_lower_barrier_on_the_curves_is": {"the hole's": "HSE06, DD-r²SCAN and r²SCAN", "neither, within 0.05 eV or both too high": "HISS"}, "the_electron's_capture_is": {"inverted": "HSE06, DD-r²SCAN, HISS and r²SCAN"}, "the_hole's_capture_is": {"inverted": "HSE06, DD-r²SCAN, HISS and r²SCAN"}, "range_of_λ_among_the_hybrids_as_percent_of_its_mean": 8}, "atoms_in_HSE06": {"orbital_that_takes_the_carrier": "By Löwdin's projections at x = 0.5 and one k-point, which can make like atoms differ, it has 63% on N1 (mostly p), 8% on Hf1 (mostly d) and 6% on Hf2 (mostly d), and 1% on the half of the atoms that is furthest from the defect.", "bonds_and_near_distances_that_change_most_Å_from_-1_to_-2": ["Hf2–O9 2.192 → 2.331", "O10–Hf1 2.221 → 2.348", "Hf1–N1 2.074 → 1.953", "Hf2–N1 2.083 → 1.968", "Hf2–O8 2.216 → 2.328", "Lu1–N1 2.293 → 2.213"], "columns": "atom | place at x = 0, in Å from the defect's middle | move to x = 1, in Å | moments at x = 0 and 1, in μB | Bader charges likewise", "nearest_atoms": ["Lu1 | -0.38 -0.34 -1.02 | -0.01 0.02 0.04 | 0.03 0.00 | 2.21 2.19", "N1 | 0.38 0.34 1.02 | -0.06 -0.03 -0.01 | 0.72 0.00 | -1.28 -1.71", "Hf1 | -0.89 1.87 1.62 | 0.08 -0.07 -0.03 | 0.05 0.00 | 2.71 2.64", "Hf2 | 2.12 -0.80 1.16 | -0.13 0.08 -0.01 | 0.04 0.00 | 2.71 2.65", "O1 | 0.80 1.27 -1.76 | 0.01 -0.01 -0.03 | 0.01 0.00 | -1.36 -1.36", "O2 | 1.44 -1.45 -0.71 | 0.00 0.03 -0.03 | 0.00 0.00 | -1.36 -1.36", "O3 | -1.10 -1.86 -2.49 | 0.00 0.00 0.00 | 0.00 0.00 | -1.41 -1.41", "O4 | -2.06 0.84 0.03 | -0.06 0.00 -0.03 | 0.01 0.00 | -1.41 -1.41", "O5 | -1.53 -1.92 0.21 | -0.03 -0.03 -0.01 | 0.01 0.00 | -1.41 -1.41", "O6 | -1.57 0.76 -2.70 | 0.00 0.01 -0.01 | 0.00 0.00 | -1.41 -1.41", "O7 | 0.89 2.90 1.86 | 0.00 0.08 0.06 | 0.04 0.00 | -1.35 -1.37", "O8 | 3.21 -1.81 2.80 | -0.01 0.01 0.01 | 0.00 0.00 | -1.41 -1.42", "O9 | 3.74 -1.90 0.18 | 0.00 0.00 -0.02 | 0.00 0.00 | -1.41 -1.42", "O10 | -1.94 3.42 2.81 | -0.02 0.02 0.01 | 0.00 0.00 | -1.41 -1.41"]}, "curves_in_HSE06": {"columns": "x | Q in u½Å | the cell's energy in eV above its own minimum, of Lu_Hf–N_O(-1) | of Lu_Hf–N_O(-2). Brackets mark a point that the curve leaves out, as one charge's electrons are changing their state there or before it, and a dash one that wasn't obtained.", "points": ["-1.73 | -5.05 | 2.606 | 6.129", "-1.28 | -3.72 | 1.403 | 4.319", "-0.84 | -2.44 | 0.600 | 2.859", "-0.40 | -1.17 | 0.139 | 1.699", "0.00 | 0.00 | 0.000 | 0.880", "0.25 | 0.73 | 0.054 | 0.502", "0.50 | 1.46 | 0.217 | 0.226", "0.75 | 2.19 | 0.489 | 0.057", "1.00 | 2.91 | 0.871 | 0.000", "1.39 | 4.06 | 1.690 | 0.146", "1.79 | 5.22 | (2.726) | 0.610", "2.19 | 6.37 | – | 1.411", "2.59 | 7.55 | – | 2.613"]}, "host_crystal": {"primitive_cell_Å": ["5.1136 0.0000 -0.0068", "0.0000 5.1816 0.0000", "-0.8647 0.0000 5.2237"], "supercell_matrix": [[-1, 2, -1], [1, 2, 1], [2, -1, -1]], "nearest_image_Å": 12.4, "means_over_directions_in_r²SCAN": {"optical_permittivity": 4.55, "static_permittivity": 17.6, "mean_longitudinal_optical_phonon_meV": 83}, "masses_of_one_band_and_valley_in_HSE06": {"electron": {"density_of_states": 1.6, "harmonic_mean": 1.3}, "hole": {"density_of_states": 3.1, "harmonic_mean": 2.7}}}, "notes_on_the_results": {"notes_with_values_in_HSE06_unless_they_name_another_method": ["Lu_Hf–N_O(-1) is never the lowest charge (a negative U), by at least 0.17 eV: +1 and -2 are equal at 2.07 eV from the valence band's edge, though their lowest states and its own aren't all on one kind of site.", "This Lu_Hf–N_O(-2) lies 0.66 eV above the lowest that was found at that charge, which lies on site 1 of O's 2 kinds (4 Hf at a mean 2.20 Å in the crystal). The level between the two charges' lowest states, which needs a change of site, is at 1.90 eV from the valence band's edge.", "In the search for starts this pair at -1 and -2 lay above its separated parts at every Fermi level, so there it isn't bound, and would last only while they can't move."]}, "run_times": ["HSE06 relaxation and search for lower electronic states in our DFT code, 4 runs (144 atoms): 31 to 51 s each on one H100.", "HSE06 in our DFT code: both charges' relaxations, the points of both curves, and the searches for lower electronic states (144 atoms): 275 s on one H100.", "HSE06 relaxation of the perfect supercell, and band edges in the primitive cell, in our DFT code (144 atoms): 19 s on one H200.", "HSE06 electron–phonon couplings with the band edges in our DFT code (144 atoms): 185 s on one H100.", "DD-r²SCAN in our DFT code: both charges' relaxations, the points of both curves, and the searches for lower electronic states (144 atoms): 384 s on one H100.", "DD-r²SCAN relaxation of the perfect supercell, and band edges in the primitive cell, in our DFT code (144 atoms): 17 s on one H200.", "HISS in our DFT code: both charges' relaxations, the points of both curves, and the searches for lower electronic states (144 atoms): 350 s on one H100.", "HISS relaxation of the perfect supercell, and band edges in the primitive cell, in our DFT code (144 atoms): 49 s on one H200.", "r²SCAN in our DFT code: both charges' relaxations, the points of both curves, and the searches for lower electronic states (144 atoms): 1,469 s on 32 vCPUs (AMD EPYC 9755).", "r²SCAN relaxation of the perfect supercell, and band edges in the primitive cell, in our DFT code (144 atoms): 20 s on 32 vCPUs (AMD EPYC)."]}